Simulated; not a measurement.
{"formula": "WOCl4", "space_group": "I4", "property": "band gap", "method": {"name": "HSE06, without phonons or spin–orbit coupling, but for the values that name the coupling", "program": "dft", "known_error": "In our tests on 25 oxides of early transition metals to which it gave 2 to 4 eV, HSE06 missed the measured gap, mostly an edge of absorption, by 0.4 eV on average, and was usually too wide."}, "notes": ["HSE06's band edges were sought on its k-mesh, at points where the ground state's bands lie at or near their edges, and where its own levels pointed to a narrower gap. So a place that symmetry doesn't fix is usually taken from those bands, and is only rough.", "The change that spin–orbit coupling makes to the gap is from HSE06 made self-consistent with it.", "Coordinates of k are in the reciprocal axes of the conventional cell."], "caution": "The crystal's structure or ground state is in some doubt; see the notes after the results.", "structure": {"cell": {"a": 8.429, "c": 3.901}, "sites": [["W", "2a", 0, 0, 0], ["O", "2a", 0, 0, 0.4438], ["Cl", "8c", 0.0705, 0.7396, 0.9256]], "relaxed_in": "r²SCAN+rVV10", "starting_structure": "a measured one from the Crystallography Open Database"}, "values": {"band_gap_eV": 2.9, "gap_type": "indirect", "valence_top_at": "near k = (0.67, 0, 0)", "conduction_bottom_at": "Γ", "least_direct_gap_eV": 3.0, "least_direct_gap_at": "Γ", "band_gap_with_spin_orbit_eV": 2.86, "least_direct_gap_with_spin_orbit_eV": 2.89}, "ground_state": {"method": "r²SCAN+rVV10", "program": "dft", "energy_above_hull_meV_per_atom": 0, "band_gap_eV": 2.12, "band_gap_with_spin_orbit_eV": 2.07, "magnetic_order": "none"}, "notes_on_the_results": {"notes": ["The remaining notes are on the crystal's structure and ground state.", "Learned potentials relaxed some other structures of this formula and put them higher, and DFT didn't calculate them, so one may still be lower."]}, "run_times": {"this_property": ["HSE06 single point with band energies, 2 runs (6 atoms): 6 s (24 k-points, bands at 2 k-points) and 12 s (81 k-points, bands at 5 k-points) on 16 vCPUs (AMD EPYC).", "HSE06+SOC single point with band energies (6 atoms, 24 k-points, bands at 2 k-points): 41 s on 16 vCPUs (AMD EPYC).", "Together these used 16 vCPU-minutes."]}}